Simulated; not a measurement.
{"formula": "CdCN2", "space_group": "R-3m", "property": "point defect", "of": {"defect": "interstitial N"}, "method": {"name": "HSE06 supercell at one k-point, with the atoms held where r²SCAN left them after a search in PBEsol, and corrected for its size", "program": "VASP 6.6.1, with our DFT code for the band gap and the permittivities, and pydefect 0.10.1 for the correction", "known_error": "This sort of defect wasn't checked systematically, but donors' levels deeper than 0.1 eV were 0.3 eV from measured ones on average, and anion vacancies' 0.5 eV."}, "notes": ["Charges from +1 to −3 were calculated, in a supercell of 64 atoms whose images lie 9.5 Å apart. There, at one mean-value k-point, away from Γ, VASP relaxed 17 defect structures with PBEsol, and then, with r²SCAN, the best at each charge that the defect held. A relaxation stops, often at its first step in the second functional, once it is predicted to gain under 4 meV more in the first or 8 meV in the second, and that gain is counted. One that runs out of steps may have up to 50 meV left. The size correction (after Kumagai and Oba) uses a static permittivity of 8.1 to 16.9 by axis.", "Each charge's spin was chosen in PBEsol, at a k-point that splits degenerate levels, so a higher one may be the true one. Only its likeliest places were calculated, so a lower one may have been missed. Only the nearest neighbours are listed, so longer bonds may be left out.", "The remaining notes are on the crystal's structure and ground state.", "The gap in r²SCAN is typically 20 to 30% too narrow, by our tests."], "caution": "Some of these results are doubtful; see the notes after them.", "structure": {"cell": {"a": 3.547, "c": 14.549}, "sites": [["Cd", "3a", 0, 0, 0], ["C", "3b", 0, 0, 0.5], ["N", "6c", 0, 0, 0.4156]], "relaxed_in": "r²SCAN", "starting_structure": "a measured one from the Crystallography Open Database"}, "values": {"host_band_gap_eV": 3.63, "stable_charges": [0, -1, -3], "transition_levels": [{"charges": "0/-1", "above_valence_band_eV": 1.94, "below_conduction_band_eV": 1.69}, {"charges": "-1/-3", "above_valence_band_eV": 2.62, "below_conduction_band_eV": 1.01}]}, "ground_state": {"method": "r²SCAN", "program": "our DFT code", "energy_above_hull_meV_per_atom": 0, "magnetic_order": "none"}, "notes_on_the_results": {"notes": ["VASP then ran HSE06 on five of the defect's structures and on the perfect cell, with the atoms held. Those are the states that were stable in r²SCAN or might become so, and the hybrid hasn't tested any other charge. The valence-band top is the perfect cell's highest level, moved by r²SCAN's step from its k-point to the true top, and the gap of 3.6 eV is HSE06's by our DFT code.", "As the Fermi level rises through the gap, the defect's charge goes from 0 to −1, then −3. (0/−1) lies 1.94 eV above the valence-band top and 1.69 eV below the conduction-band bottom. (−1/−3) lies 2.62 eV above the valence-band top and 1.01 eV below the conduction-band bottom. It takes more than one electron at once (negative U), and there the charge −2 lies 0.11 eV higher. No positive state was found to be stable in the gap (though the crossing (+1/0) lies only 0.04 eV inside the valence band).", "Counting from the valence-band top, the study from r²SCAN's energies, in the same gap, has (+1/0) at 0.21 eV; (0/−1) at 1.94 eV; (−1/−2) at 2.50 eV; (−2/−3) at 2.51 eV.", "At a charge of −3, it has 2 C at 1.40 Å and 1 Cd at 2.16 Å, and one N atom has moved 0.7 Å away from it. At a charge of −1, it has 1 C at 1.16 Å and 1 N at 1.32 Å. At a charge of 0, with one unpaired electron and 85% of the atoms' spin on two N, it has 1 C at 1.35 Å and 1 N at 1.45 Å.", "At a charge of +1, HSE06 leaves a force of 2.1 eV/Å, net of any in the perfect cell, on an atom of a localised state that misses being stable by 0.04 eV, so that state might gain up to some tenths of an eV by relaxing.", "HSE06 often makes so wide a gap too narrow, by a few tenths of an eV or, in the widest, by over 2 eV, so levels may lie further from one edge or both than is given, and one just inside the true gap may be missed."]}, "run_times": {"this_property": ["Our DFT code, r²SCAN single point (4 atoms, 196 k-points): 4 s on 4 vCPUs (AMD EPYC).", "Our DFT code, HSE06 single point with band energies (4 atoms, 196 k-points, bands at 2 k-points): 13 s on 16 vCPUs (AMD EPYC).", "Our DFT code, r²SCAN single point with band energies (4 atoms, 320 k-points, bands at 4 k-points): 4 s on 4 vCPUs (AMD EPYC).", "Our DFT code, r²SCAN DFPT Γ-point phonons, permittivity and Born charges with their ground state (4 atoms, 320 k-points, further k-points of its own for the field's response): 14 s on 4 vCPUs (AMD EPYC).", "pydefect, finite-size charge corrections, 23 runs: 2 to 4 s each on 4 vCPUs, summing to 61 s.", "Its runs, timed or not, include those on the perfect crystal, and the semilocal search for the defect's structures."]}}